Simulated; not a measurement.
{"property": "migration barrier of a dopant or an impurity", "host": "CdTe", "host_structure": "zinc-blende", "guest": "Zn", "defect": "interstitial Zn", "charge": 2, "unpaired_electrons": 0, "choice_of_charge": "A rough first look in r²SCAN tried the charges +2 and 0. This one was taken as the lowest of those over part of the gap. It needn't be the stable one at a given Fermi level.", "definition": "The highest point of the lowest path that was found on which the guest can travel without end in at least one direction, counted from the defect's lowest form (a form is a relaxed local minimum), at a fixed charge and spin. As for diffusion in equilibrium, the path needn't pass through that form, though a guest that starts there has to get out of it first. The guest may take a host atom's site while that atom stays beside it (within 3.3 Å for the lowest form, unless the path has a lower one, and about 4.7 Å on the way, or 0.3 Å more in the larger cell). It leaves out the energy to form the defect, and any trapping at others.", "method": "Plane-wave PAW DFT in our DFT code, on the host's r²SCAN lattice, with the supercell fixed and all atoms free. Forms were relaxed from many starts and joined by climbing-image elastic bands, in r²SCAN at 420 eV, in 64 sites with 2×2×2 k-points. The search then went on from its low forms and hops in 128 sites with one mean-value k-point. In all it took 47 relaxations and 28 bands in r²SCAN. r²SCAN's barrier is from single points on the deciding structures, at 520 eV with 2×2×2 k-points. HSE06's adds to each of those the change from r²SCAN to HSE06 in the 64-site cell, where both relaxed the forms and the bands. HSE06 had no search of its own. The barrier has no spin polarisation. Single points at 420 eV, with the searches' k-points, then tested the lowest form and the highest saddle against r²SCAN's triplet and, if that lay under 2.5 eV above, against a start with opposite spins. Warnings about magnetism can come from those. A charged cell has a uniform background, and no correction, which would nearly cancel in a barrier. There is no zero-point, thermal, spin–orbit or added dispersion term.", "known_errors": "Against measured barriers of interstitials, r²SCAN missed 13 in covalent semiconductors, mostly silicon, by 0.11 eV on average (at worst 0.75 too low); 5 of H, Li and He in TiO₂, SnO₂ and In₂O₃ by 0.42 eV on average (at worst 1.15 too low); and 10 loosely measured ones, most in nitrides, by 0.43 eV on average (at worst 1.15 too low). HSE06 did about as well. None was of a halogen or in HfO₂, ZrO₂ or Al₂O₃, and a measured barrier can include trapping or be along a harder direction. The search can miss a lower form or path. A second one, with other random starts and twice the effort, moved 3 of 97 barriers by over 0.1 eV. VASP, on the same structures, came within 0.02 eV of 18 r²SCAN barriers of closed-shell defects in hosts with a gap, on average, and 0.11 at worst.", "migration_barrier_eV": {"r2SCAN": 0.73, "HSE06": 0.8}, "r2SCAN_barrier_is_for_travel": "in all three dimensions", "directions": {"about": "These are r²SCAN's as relaxed, and those by extent count from form A. Directions and planes are in the conventional cell, and stand for their equivalents, which together may span more dimensions than one path does. All but the lowest had a lighter search, and so are upper bounds.", "r2SCAN_barriers_by_extent_of_travel_eV": {"in all three dimensions": 0.72}}, "path": {"about": "Structures and energies here are r²SCAN's as relaxed, before the final single points, and energies count from form A. A letter stands for all of a form's copies by symmetry, and a hop may be taken either way. Up to five of the lowest forms are listed, with those on the path. Other atoms than those named may lie well off their sites.", "forms": {"A": {"r2SCAN_energy_eV": 0.0, "is": "Zn between the sites. Nearest to the guest are 4 Te at 2.74 to 2.75 Å."}, "B": {"r2SCAN_energy_eV": 0.01, "is": "Zn on a site of Cd, with a displaced Cd atom 3.4 Å from it. Nearest to the guest are 4 Te at 2.64 to 2.78 Å."}, "C": {"r2SCAN_energy_eV": 0.37, "is": "Zn on a site of Cd, with a displaced Cd atom 3.0 Å from it. Nearest to the guest are 4 Te at 2.59 to 2.75 Å and 1 Cd at 2.99 Å."}, "D": {"r2SCAN_energy_eV": 0.76, "is": "Zn between the sites. Nearest to the guest are 1 Cd at 2.68 Å, 3 Te at 2.70 to 2.71 Å and 1 Cd at 3.35 Å."}}, "hops": [{"hop": 1, "between": ["A", "B"], "largest_moves": "Zn by 3.2 Å and Cd by 3.1 Å", "r2SCAN_energies_along_it_eV": [0.0, 0.27, 0.66, 0.72, 0.66, 0.15, 0.02], "is_the_highest": true}, {"hop": 2, "between": ["C", "B"], "largest_moves": "Cd by 2.8 Å", "r2SCAN_energies_along_it_eV": [0.37, 0.43, 0.44, 0.4, 0.29, 0.07, 0.01]}], "a_sequence_of_hops_that_repeats": [1, 2, 2, 1], "at_the_highest_saddle": "Nearest to the guest are 2 Te at 2.48 Å and 1 Cd at 2.92 Å."}, "r2SCAN_as_relaxed_by_sites_in_the_supercell_eV": {"64": 0.73, "128": 0.72, "64, for the larger cell's form and saddle": 0.72}, "structures": {"about": "The cells are the host's r²SCAN ones. The atoms are those within 4.5 Å of the guest, in Å from it, as r²SCAN relaxed them. The saddle needn't lie beside the lowest form.", "space_group": "F-43m (216)", "conventional_cell_ang": [[6.557, 0.0, 0.0], [0.0, 6.557, 0.0], [0.0, 0.0, 6.557]], "supercell_ang": [[0.0, 13.115, 13.115], [13.115, 0.0, 13.115], [13.115, 13.115, 0.0]], "lowest_form": ["Zn 0.00 0.00 0.00", "Te 1.57 -1.59 -1.59", "Te 1.57 1.59 1.59", "Te -1.60 1.58 -1.58", "Te -1.60 -1.58 1.58", "Cd 3.44 0.00 0.00", "Cd 0.00 3.45 0.00", "Cd -0.01 0.00 -3.45", "Cd -0.01 0.00 3.45", "Cd -0.01 -3.45 -0.01", "Cd -3.46 0.00 0.00"], "highest_saddle": ["Zn 0.00 0.00 0.00", "Te -0.52 -1.71 -1.71", "Te -0.52 1.71 1.71", "Cd 2.92 0.03 0.03", "Te 2.91 1.88 -1.88", "Te 2.91 -1.88 1.88", "Cd -2.21 0.03 -3.32", "Cd -2.21 -3.32 0.03", "Cd -2.21 3.32 -0.02", "Cd -2.21 -0.02 3.32", "Te -3.79 -1.63 1.63", "Te -3.79 1.63 -1.63"]}, "warnings_in_any_run_including_those_set_aside": {"cutoff_below_recommended": "The cutoff of 420 eV is below the recommended 500 eV.", "neb_end_point": "The first end point is roughly 0.005 eV above its minimum, with a residual force of 0.0326 eV/Å, so the barrier from this end point is underestimated.", "lost_moment": "An atom or the cell lost its initial magnetic moment."}, "run_times": ["a first look at one charge, with several r²SCAN relaxations side by side, in our DFT code (65 atoms): 1,526 s on 16 vCPUs (AMD EPYC).", "a stretch of the search, which is many r²SCAN relaxations and elastic bands, in our DFT code, 4 runs (65 to 129 atoms): 3,757 to 6,486 s each on 16 vCPUs (AMD EPYC).", "r²SCAN single point, in our DFT code, 2 runs (65 atoms): 124 to 128 s each on 16 vCPUs (AMD EPYC).", "r²SCAN single point, at the higher cutoff and on the finer mesh, in our DFT code, 4 runs (129 atoms): 334 to 359 s each on 16 vCPUs (AMD EPYC).", "relaxations in r²SCAN and then in HSE06, in our DFT code (65 atoms): 892 s on 16 vCPUs (AMD EPYC).", "elastic bands in r²SCAN and then in HSE06, with their ends' relaxations, in our DFT code, 3 runs (65 atoms): 1,586 to 1,671 s each on 32 vCPUs (AMD EPYC).", "HSE06 single point, in our DFT code (65 atoms): 800 s on 16 vCPUs (AMD EPYC).", "r²SCAN single points that test a closed shell against spin-polarised states, in our DFT code (129 atoms): 811 s on 16 vCPUs (AMD EPYC).", "r²SCAN and HSE06 single points that test a closed shell against spin-polarised states, in our DFT code, 2 runs (65 atoms): 3,812 to 3,886 s each on 16 vCPUs (AMD EPYC)."]}